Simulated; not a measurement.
{"title": "H* + H* → H₂(g), with one atom from each of two neighbouring top atoms that aren't dimerised (GeH–H and GeH–H) on H-covered Ge(001)-2×1", "sort": "recombinative desorption", "process": "epitaxy on Ge from the vapour, or its doping, pretreatment or contamination", "equation": "H* + H* → H₂(g)", "surface": "H-covered Ge(001)-2×1: rows of dimers, of which one in eight is opened into two units like those of the dihydride. Each dangling bond bears H. The site is two neighbouring top atoms that aren't dimerised (Ge and Ge), which each bear H. Each also has an outer H. In this step one atom leaves each of the two, so that they can dimerise. Both can instead leave one of them, which for H₂ on Si has a far lower barrier, so this needn't be the face's own. In the equation, * marks a group on the surface.", "series": [{"series": "recombinative desorption, as the crystal changes (reaction: H* + H* → H₂(g); face: (001)-2×1; cover of the other sites: H; site: two neighbouring top atoms that aren't dimerised)", "what_changes": "the crystal", "here": "Ge, with one atom from each of two neighbouring top atoms that aren't dimerised (GeH–H and GeH–H)"}, {"series": "recombinative desorption, as the site changes (reaction: H* + H* → H₂(g); crystal: Ge; face: (001)-2×1; cover of the other sites: H)", "what_changes": "the site", "here": "with one atom from each of two neighbouring top atoms that aren't dimerised (GeH–H and GeH–H)"}, {"series": "recombinative desorption, as the reaction changes (crystal: Ge; face: (001)-2×1; cover of the other sites: H; site: two neighbouring top atoms that aren't dimerised)", "what_changes": "the reaction", "here": "H* + H* → H₂(g), with one atom from each of two neighbouring top atoms that aren't dimerised (GeH–H and GeH–H)"}, {"series": "recombinative desorption, as the site's atoms change (reaction: H* + H* → H₂(g); crystal: Ge; face: (001)-2×1; cover of the other sites: H; site: two neighbouring top atoms that aren't dimerised)", "what_changes": "the site's atoms", "here": "with one atom from each of two neighbouring top atoms that aren't dimerised (GeH–H and GeH–H)"}, {"series": "recombinative desorption, as the strain changes (reaction: H* + H* → H₂(g); crystal: Ge; face: (001)-2×1; cover of the other sites: H; with one atom from each of two neighbouring top atoms that aren't dimerised (GeH–H and GeH–H))", "what_changes": "the strain", "here": "none"}, {"series": "recombinative desorption, as the top layers change (reaction: H* + H* → H₂(g); crystal: Ge; face: (001)-2×1; cover of the other sites: H; site: two neighbouring top atoms that aren't dimerised)", "what_changes": "the top layers", "here": "the crystal's own, with one atom from each of two neighbouring top atoms that aren't dimerised (GeH–H and GeH–H)"}], "method": {"slab": "The slab has 7 atomic layers, and was built at the bulk's r²SCAN+rVV10 lattice constants. Its lowest two layers are held, as is the underside's ending of H. The top's reconstruction and cover were chosen, and weren't tested against others. For this record DFT relaxed all but the 64 held atoms of the slab's 162 (Ge₁₁₂H₅₀), in a periodic cell of 16.00 by 16.00 Å at 90° (2.56 nm²) that is 32.5 Å high.", "dft": "Plane-wave PAW DFT in our DFT code, with a cutoff of 510 eV (around which the plane waves fade out), the single k-point (0.25, 0.25), Gaussian smearing of 0.02 eV and a dipole correction. Each gas is one molecule in a box, at the same cutoff. Structures were converged on r²SCAN+rVV10's own forces, to 0.03 eV/Å unless a doubt says otherwise, by our optimiser, in which a learned potential only chooses the next point. Each energy is then a single point with a search for lower electronic states, magnetic ones included. The values in HSE06-D3(BJ), rev-vdW-DF2 and RPBE are such single points on r²SCAN+rVV10's structures, and not those methods' own minima or saddles. RPBE has no dispersion term, so can put a state that dispersion binds, as it does a large adsorbed molecule, far too high.", "search": "Paths were searched with the potential PET-MAD (PET-MAD-S 1.6, learned from r²SCAN without spin), with D3(BJ) added. From 1 choice of reacting atoms it relaxed 95 poses with the bonds half made, tried to climb from 1 of them to saddles, and drove the bonds from 10 other starts, and found 11 paths, repeats included. One of the lowest paths was then tried in DFT. Each saddle has a negative curvature in DFT, and was followed down on both sides. A lower path, or another reaction altogether, may exist.", "clusters": "A value “on a cluster” is the slab's in HSE06-D3(BJ), plus the named method's less HSE06-D3(BJ)'s on H16Ge9, which is cut from each structure around the reacting atoms, with H on its 12 cut bonds. A gas is its own cluster. Those runs are our DFT code's, all-electron and scalar-relativistic, with the functionals in x2c-TZVPPall with added diffuse functions, and with no counterpoise correction. Whatever the cluster leaves out, such as most of a molecule's binding by dispersion, stays the hybrid's.", "zero_point_terms": "They are harmonic, from the vibrations of 10 atoms at and around the reacting bonds, with all the others held. Each is for r²SCAN+rVV10's own states, and needn't suit a method whose value is between others."}, "known_errors": ["This sort of step missed our check against measurements. Against 6 measured barriers to the desorption of H₂ from Si, Ge and diamond, and of HCl and HBr from Ge, with zero-point terms added and the lowest of our mechanisms for each, r²SCAN+rVV10 was off by 0.33 eV on average (15% of their mean size), and too high in 4. On the same structures the error was 0.34 eV (15%) in HSE06-D3(BJ), 0.43 eV (19%) in rev-vdW-DF2, 0.49 eV (21%) in RPBE. Of 8 differences over 0.3 eV between those cases, r²SCAN+rVV10 had the right sign in 8, and was off by 0.63 eV (39%) on average. Most of the references rest on desorption peaks with an assumed prefactor, and are uncertain by about 15%. The largest misses, on diamond, are each for one mechanism. ", "In 94 random steps of this kind, a second search with two to four times the tries found a path more than 0.1 eV lower, or one with no barrier, in 6, where barriers averaged 1.0 eV. Six slower ones hadn't ended, and neither search can find a mechanism that wasn't among its routes.", "On our structures, mostly of non-metals, VASP's single points repeated 133 of r²SCAN+rVV10's barriers to 0.008 eV on average (1% of their mean size), and 159 reaction energies to 0.012 eV (1%). A finer k-mesh moved such values by under 0.01 eV on average (under 1%), and by 0.17 eV at most.", "Energies are electronic ones, extrapolated to no smearing, with no zero-point, thermal or entropy terms and no spin–orbit coupling. They hold for this slab and coverage, and the slab's size wasn't varied for this case."], "reacting_bonds": {"site_and_mechanism": "the two groups join and leave", "bonds_to_form": ["H161–H162"], "bonds_to_break": ["Ge11–H161", "Ge12–H162"], "pairs_that_the_search_drew_together": ["Ge11–Ge12"]}, "outcome": "One saddle was found on the path.", "values": [{"quantity": "barrier", "definition": "The energy of the saddle less that of the surface before the step.", "eV": {"r²SCAN+rVV10": 2.08, "HSE06-D3(BJ)": 2.12, "rev-vdW-DF2": 1.83, "RPBE": 1.84, "ωB97M-V on a cluster": null}, "agreement": "The slab's 3 methods with dispersion span 0.29 eV, or 14% of r²SCAN+rVV10's value.", "zero_point_term_to_add_eV": {"r²SCAN+rVV10": -0.14}}, {"quantity": "reverse barrier", "definition": "The energy of the saddle less that of the path's end.", "eV": {"r²SCAN+rVV10": 2.11, "HSE06-D3(BJ)": 2.12, "rev-vdW-DF2": 1.97, "RPBE": 2.15, "ωB97M-V on a cluster": null}, "agreement": "The slab's 3 methods with dispersion span 0.15 eV, or 7% of r²SCAN+rVV10's value.", "zero_point_term_to_add_eV": {"r²SCAN+rVV10": -0.04}}, {"quantity": "reaction energy", "definition": "The energy of the products apart less that of the surface before the step. It's negative where the step releases energy. The surface after was relaxed from this path's end, and may not be in its lowest form.", "eV": {"r²SCAN+rVV10": -0.02, "HSE06-D3(BJ)": 0.02, "rev-vdW-DF2": -0.12, "RPBE": -0.29, "ωB97M-V on a cluster": 0.06}, "agreement": "The slab's 3 methods with dispersion lie on both sides of zero, and span 0.14 eV.", "zero_point_term_to_add_eV": {"r²SCAN+rVV10": -0.13}}, {"quantity": "reaction energy before anything leaves", "definition": "The energy of the path's end less that of the surface before the step.", "eV": {"r²SCAN+rVV10": -0.03, "HSE06-D3(BJ)": -0.01, "rev-vdW-DF2": -0.14, "RPBE": -0.31, "ωB97M-V on a cluster": 0.04}, "agreement": "The slab's 3 methods with dispersion agree on the sign, and span 0.13 eV. ωB97M-V on a cluster has the opposite sign to r²SCAN+rVV10.", "zero_point_term_to_add_eV": {"r²SCAN+rVV10": -0.1}}, {"quantity": "desorption energy of what leaves", "definition": "The energy of the products apart less that of the path's end. It includes the surface's relaxation afterwards, and no barrier to it was searched for.", "eV": {"r²SCAN+rVV10": 0.01, "HSE06-D3(BJ)": 0.02, "rev-vdW-DF2": 0.02, "RPBE": 0.01, "ωB97M-V on a cluster": 0.02}, "agreement": "The slab's 3 methods with dispersion agree on the sign, and span 0.01 eV.", "zero_point_term_to_add_eV": {"r²SCAN+rVV10": -0.03}}], "rate_constants": {"about": "log₁₀ of rates in s⁻¹ over one saddle at one site, by harmonic transition-state theory. Each takes its method's energies, and r²SCAN+rVV10's quantum vibrations of the atoms that the zero-point terms cover, with those under 50 cm⁻¹ raised to that. The spread is that of the methods with dispersion. It isn't the whole error, since tunnelling, other paths, anharmonic motion and the other atoms' entropy are left out. None is given where a barrier is too low for the theory, or from a molecule that the method binds by under 3kT. They haven't been checked against measurements, and aren't rates of growth or etching.", "tables": [{"of": "From the surface before the step over the saddle.", "rates": [{"celsius": 300, "log10_per_second": {"r²SCAN+rVV10": -2.5, "HSE06-D3(BJ)": -2.8, "rev-vdW-DF2": -0.3, "RPBE": -0.4}, "spread_in_decades": 2.5}, {"celsius": 400, "log10_per_second": {"r²SCAN+rVV10": 0.2, "HSE06-D3(BJ)": -0.1, "rev-vdW-DF2": 2.1, "RPBE": 2.0}, "spread_in_decades": 2.2}, {"celsius": 500, "log10_per_second": {"r²SCAN+rVV10": 2.2, "HSE06-D3(BJ)": 2.0, "rev-vdW-DF2": 3.8, "RPBE": 3.7}, "spread_in_decades": 1.8}]}]}, "notes": ["ωB97M-V on a cluster gave no energy for the saddle. A closed shell or a doublet on the cluster can't stand for the slab's spin."], "states": {"about": "All of these are r²SCAN+rVV10's, unless a key names another method. An atom's number is its place in the cell, and a bonded neighbour is any atom within about 1.3 times the sum of the covalent radii, which at a saddle can be a mere contact. Energies count from the surface before the step, with any arriving gas far away. An imaginary wavenumber is from DFT's curvature along a direction that the optimiser's model gave, so its size is a lower limit. Stiff vibrations are the harmonic ones above 1300 cm⁻¹, of the atoms around the reacting bonds alone. Bader's charges are left out where their basins were doubtful, and on a slab with covalent bonds between like atoms, where their signs can mislead. Löwdin's are on another scale, and are too positive by the electrons that their orbitals miss, as their mean shows. Atoms' moments are Hirshfeld's. A slab's gap and edges are those of the whole thin slab at its k-points, surface states and underside included, so they aren't the material's own. Those points omit Γ, so they can overstate even the slab's gap, and serve only to compare states. Where a molecule has no bound empty level, its LUMO is a state of its box. The dipole is the whole cell's, and is positive where its positive end is on top.", "in_order": [{"state": "the surface before the step", "is": "a minimum", "energy_eV": 0.0, "lengths_Å": {"H161–H162": 2.28, "Ge11–H161": 1.53, "Ge12–H162": 1.53, "Ge11–Ge12": 4.25}, "stiff_vibrations_per_cm": [2062, 2063, 2092, 2105], "bonded_neighbours_Å": {"Ge11": "H161 1.53, H145 1.54, Ge23 2.44, Ge27 2.44", "Ge12": "H162 1.53, H146 1.54, Ge28 2.44, Ge24 2.44", "H161": "Ge11 1.53", "H162": "Ge12 1.53"}, "loewdin_charges_e": {"Ge11": 0.17, "Ge12": 0.17, "H161": -0.03, "H162": -0.03, "mean of all atoms": 0.03}, "gap_eV": {"r²SCAN+rVV10": 1.82, "HSE06-D3(BJ)": 2.22}, "band_edges_from_the_vacuum_eV": {"r²SCAN+rVV10": {"highest_filled": -5.12, "lowest_empty": -3.3}, "HSE06-D3(BJ)": {"highest_filled": -5.29, "lowest_empty": -3.08}}, "dipole_e_Å": 0.2}, {"state": "the path's start", "is": "a minimum", "energy_eV": 0.0, "lengths_Å": {"H161–H162": 2.27, "Ge11–H161": 1.53, "Ge12–H162": 1.53, "Ge11–Ge12": 4.25}}, {"state": "the saddle", "is": "a saddle", "energy_eV": 2.08, "lengths_Å": {"H161–H162": 0.76, "Ge11–H161": 2.59, "Ge12–H162": 2.59, "Ge11–Ge12": 4.36}, "angles_deg": {"Ge11–H161–H162": 132, "Ge12–H162–H161": 135}, "imaginary_wavenumber_per_cm": 321, "stiff_vibrations_per_cm": [1958, 1962, 3889], "bonded_neighbours_Å": {"Ge11": "H145 1.56, Ge23 2.44, Ge27 2.44", "Ge12": "H146 1.56, Ge28 2.44, Ge24 2.44", "H161": "H162 0.76", "H162": "H161 0.76"}, "loewdin_charges_e": {"Ge11": 0.08, "Ge12": 0.07, "H161": 0.02, "H162": 0.02, "mean of all atoms": 0.03}, "moments_muB": {"cell": 0.0, "Ge11": 0.5, "Ge12": -0.49}, "gap_eV": {"r²SCAN+rVV10": 1.01, "HSE06-D3(BJ)": 1.34}, "dipole_e_Å": 0.16}, {"state": "the path's end", "is": "a minimum", "energy_eV": -0.03, "lengths_Å": {"H161–H162": 0.74, "Ge11–H161": 4.73, "Ge12–H162": 4.66, "Ge11–Ge12": 2.5}, "stiff_vibrations_per_cm": [2048, 2054, 4428], "bonded_neighbours_Å": {"Ge11": "H145 1.54, Ge23 2.45, Ge27 2.45, Ge12 2.50", "Ge12": "H146 1.54, Ge28 2.45, Ge24 2.45, Ge11 2.50", "H161": "H162 0.74", "H162": "H161 0.74"}, "loewdin_charges_e": {"Ge11": 0.1, "Ge12": 0.1, "H161": 0.04, "H162": 0.04, "mean of all atoms": 0.03}, "gap_eV": {"r²SCAN+rVV10": 1.78, "HSE06-D3(BJ)": 2.17}, "dipole_e_Å": 0.2}, {"state": "the surface after the step", "is": "a minimum", "lengths_Å": {"Ge11–Ge12": 2.5}, "stiff_vibrations_per_cm": [2048, 2054], "bonded_neighbours_Å": {"Ge11": "H145 1.54, Ge23 2.45, Ge27 2.45, Ge12 2.50", "Ge12": "H146 1.54, Ge28 2.45, Ge24 2.45, Ge11 2.50"}, "loewdin_charges_e": {"Ge11": 0.1, "Ge12": 0.1, "mean of all atoms": 0.03}, "gap_eV": {"r²SCAN+rVV10": 1.78, "HSE06-D3(BJ)": 2.17}, "band_edges_from_the_vacuum_eV": {"r²SCAN+rVV10": {"highest_filled": -5.12, "lowest_empty": -3.34}, "HSE06-D3(BJ)": {"highest_filled": -5.29, "lowest_empty": -3.12}}, "dipole_e_Å": 0.2}, {"state": "the leaving gas", "is": "a molecule of H₂", "lengths_Å": {"H161–H162": 0.74}, "stiff_vibrations_per_cm": [4435], "bonded_neighbours_Å": {"H161": "H162 0.74", "H162": "H161 0.74"}, "loewdin_charges_e": {"H161": 0.04, "H162": 0.04, "mean of all atoms": 0.04}, "homo_lumo_gap_eV": {"r²SCAN+rVV10": 10.91, "HSE06-D3(BJ)": 11.49}}]}, "structures": {"about": "Positions in Å of the reacting groups and the atoms that hold them, with the vacuum along +z. The slab is periodic in its plane, so two bonded atoms may be printed a cell apart. The minima and saddles are r²SCAN+rVV10's.", "the path's start": "Ge11 7.88 8.00 15.45; Ge12 12.12 8.00 15.45; Ge23 8.06 6.00 14.08; Ge24 11.94 6.00 14.08; Ge27 8.06 10.01 14.08; Ge28 11.94 10.01 14.08; H145 6.46 8.00 16.05; H146 13.54 8.00 16.05; H161 8.87 8.00 16.61; H162 11.13 8.00 16.61", "the saddle": "Ge11 7.82 8.00 15.44; Ge12 12.17 8.00 15.46; Ge23 8.07 5.99 14.08; Ge24 11.93 5.99 14.08; Ge27 8.07 10.01 14.08; Ge28 11.93 10.01 14.08; H145 6.32 8.00 15.88; H146 13.67 8.00 15.88; H161 9.60 8.00 17.32; H162 10.36 8.00 17.30", "the path's end": "Ge11 8.75 8.00 15.33; Ge12 11.25 8.00 15.33; Ge23 8.12 6.00 14.07; Ge24 11.88 6.00 14.07; Ge27 8.12 10.00 14.07; Ge28 11.88 10.00 14.07; H145 8.21 8.00 16.77; H146 11.79 8.00 16.77; H161 9.66 8.18 19.97; H162 10.39 8.17 19.91"}, "run_times": ["relaxations with the learned potential PET-MAD and D3(BJ) (162 atoms): 17 s on 8 vCPUs (AMD EPYC).", "search for the step's paths with the learned potential PET-MAD and D3(BJ) (162 atoms): 2,442 s on 16 vCPUs (Intel Xeon).", "r²SCAN+rVV10 relaxation in our DFT code, with the learned potential PET-MAD choosing the steps, 2 runs (160 to 162 atoms): 179 to 180 s each on 16 vCPUs (AMD EPYC).", "r²SCAN+rVV10 single point in our DFT code, with a search for lower electronic states, 3 runs (160 to 162 atoms): 367 to 1,511 s each on 16 vCPUs (AMD EPYC).", "r²SCAN+rVV10 search for saddles and their ends in our DFT code, with the learned potential PET-MAD choosing the steps (162 atoms): 2,935 s on 32 vCPUs (AMD EPYC).", "r²SCAN+rVV10 single point in our DFT code, with a search for lower electronic states, 3 runs (162 atoms): 275 to 459 s each on 32 vCPUs (AMD EPYC, Intel Xeon).", "r²SCAN+rVV10 relaxation of a molecule in our DFT code, with the learned potential PET-MAD choosing the steps (2 atoms): 20 s on 8 vCPUs (AMD EPYC).", "r²SCAN+rVV10 single point of a molecule in our DFT code, with a search for lower electronic states (2 atoms): 22 s on 8 vCPUs (AMD EPYC).", "rev-vdW-DF2 single point of a molecule in our DFT code, with a search for lower electronic states (2 atoms): 12 s on 8 vCPUs (AMD EPYC).", "RPBE single point of a molecule in our DFT code, with a search for lower electronic states (2 atoms): 10 s on 8 vCPUs (AMD EPYC).", "HSE06-D3(BJ) single point of a molecule in our DFT code, with a search for lower electronic states (2 atoms): 12 s on 8 vCPUs (AMD EPYC).", "rev-vdW-DF2 single point in our DFT code, with a search for lower electronic states (162 atoms): 300 s on 16 vCPUs (AMD EPYC).", "RPBE single point in our DFT code, with a search for lower electronic states (162 atoms): 265 s on 16 vCPUs (AMD EPYC).", "HSE06-D3(BJ) single point in our DFT code, with a search for lower electronic states (162 atoms): 41 s on one H200.", "rev-vdW-DF2 single points on 3 structures in our DFT code, with a search for lower electronic states (162 atoms): 702 s on 32 vCPUs (AMD EPYC).", "RPBE single points on 3 structures in our DFT code, with a search for lower electronic states (162 atoms): 614 s on 32 vCPUs (AMD EPYC).", "HSE06-D3(BJ) single points on 3 structures in our DFT code, with a search for lower electronic states (162 atoms): 119 s on one H200.", "r²SCAN+rVV10 force constants by finite differences in our DFT code, 3 runs (160 to 162 atoms): 1,669 to 2,959 s each on 16 vCPUs (AMD EPYC).", "r²SCAN+rVV10 force constants by finite differences in our DFT code (2 atoms): 28 s on 8 vCPUs (AMD EPYC).", "r²SCAN+rVV10 force constants by finite differences in our DFT code (162 atoms): 5,873 s on 32 vCPUs (AMD EPYC).", "single points of a molecule or a capped cluster in HSE06-D3(BJ), ωB97M-V, r²SCAN+rVV10, in a triple-zeta basis, in our DFT code, 4 runs (2 to 25 atoms): 3 to 41 s each on 8 vCPUs (AMD EPYC)."]}